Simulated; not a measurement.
{"formula": "Sc4In3Sn", "space_group": "Pmma", "property": "relaxed structure and formation energy", "method": {"name": "r²SCAN", "program": "dft", "known_error": "On alloys and other crystals with few anions or none in our tests, it missed measured formation enthalpies by 0.05 eV per atom and volumes by 1.5% on average. Its competing phases and elements may have used any of our builds. Put on one zero, their energies agreed within 0.13 meV per atom in nine of ten, but about one magnetic run in fifty ended in another state."}, "notes": ["A learned potential took the relaxation's first steps, and DFT finished it. No distortion of lower symmetry was looked for, except any that an order of spins or orbitals brings, so the crystal may be unstable against one.", "The values with spin–orbit coupling rest on a further run, with no atom moved and the spins started along c. All the others leave it out.", "The hull is built from a list of measured and predicted phases of these elements, in the same method. Most of those were relaxed by a learned potential and then loosely by DFT, which in a few left the potential's cell as it was.", "In our tests the cohesive energies of 22 transition metals missed by 0.4 eV per atom on average, and a compound carries its elements' errors in proportion.", "The states at the Fermi level are averaged over about 0.1 eV.", "A label such as Sc1 counts that element's sites, in the structure's order.", "The formation energy is relative to hcp Sc (ferromagnetic in r²SCAN, unlike the real metal; the moments lower that metal by about 40 meV per Sc atom), tetragonal In and grey Sn.", "Our list of phases has no other structure of this formula, so none was compared.", "r²SCAN puts grey tin, the reference for Sn, about 0.1 eV per atom too far below white tin, the metal (against the real difference in Mehl et al., arXiv:2010.07168). So a metal's formation energy can be about 0.1 eV too high for each Sn atom, as our fit to measured intermetallics also finds, with a wide scatter. That changes its energy above the hull only where elemental Sn is a competing phase.", "r²SCAN can give a metal moments that are too large, or that the real one lacks, and can choose the wrong order."], "caution": "Some of these results are doubtful; see the notes after them.", "structure": {"cell": {"a": 10.299, "b": 6.459, "c": 5.378}, "sites": [["Sc", "4g", 0, 0.2502, 0], ["Sc", "4k", 0.25, 0.2505, 0.3507], ["In", "2c", 0, 0, 0.5], ["In", "2e", 0.25, 0, 0.8543], ["In", "2f", 0.25, 0.5, 0.8604], ["Sn", "2d", 0, 0.5, 0.5]], "relaxed_in": "r²SCAN", "before_relaxation": {"source": "a calculated one from the Alexandria database", "space_group": "Pmma", "cell": {"a": 10.282, "b": 6.585, "c": 5.325}, "sites": [["Sc", "4g", 0, 0.2509, 0], ["Sc", "4k", 0.25, 0.2511, 0.3728], ["In", "2c", 0, 0, 0.5], ["In", "2e", 0.25, 0, 0.8713], ["In", "2f", 0.25, 0.5, 0.8765], ["Sn", "2d", 0, 0.5, 0.5]]}}, "values": {"formation_energy_eV_per_atom": -0.537, "energy_above_hull_meV_per_atom": 62, "cohesive_energy_eV_per_atom": 3.86, "band_gap_eV": 0.0, "states_at_fermi_level_per_eV_per_atom": 0.63, "unenhanced_sommerfeld_coefficient_mJ_per_K2_per_mol_of_atoms": 1.48, "density_g_per_cm3": 5.97, "volume_Å3_per_atom": 22.36, "magnetic_order": "ferromagnetic", "kind_of_order_is_decided_in_this_method": false, "net_moment_μB_per_formula_unit": 2.52, "formation_energy_with_spin_orbit_eV_per_atom": -0.541, "band_gap_with_spin_orbit_eV": 0.0, "states_at_fermi_level_with_spin_orbit_per_eV_per_atom": 0.61, "dimensions_of_bonding": 3, "is_polar": false, "nearest_neighbours_Å": {"Sc–In": 3.09, "Sc–Sn": 3.14}, "neighbours": {"Sc1": "6 In (2 at 3.13 and 4 at 3.14 Å), 2 Sn at 3.14 Å and 4 Sc (2 at 3.19 and 2 at 3.23 Å) [cuboctahedron]", "Sc2": "6 In at 3.09 to 3.18 Å, 2 Sn at 3.14 Å and 4 Sc (2 at 3.19, 1 at 3.22 and 1 at 3.24 Å) [anticuboctahedron]", "In1": "8 Sc (4 at 3.14 and 4 at 3.15 Å), 2 In at 3.20 Å and 2 Sn at 3.23 Å [cuboctahedron]", "In2": "8 Sc (2 at 3.12, 4 at 3.14 and 2 at 3.15 Å) and 4 In (2 at 3.20 and 2 at 3.23 Å) [anticuboctahedron]", "In3": "8 Sc (2 at 3.09, 4 at 3.13 and 2 at 3.18 Å), 2 Sn at 3.22 Å and 2 In at 3.23 Å [anticuboctahedron]", "Sn": "8 Sc at 3.14 Å and 4 In (2 at 3.22 and 2 at 3.23 Å) [cuboctahedron]"}, "lowest_mixture_of_other_formulas": [{"formula": "ScIn", "space_group": "P4/mmm", "share_of_atoms": 0.417, "formation_energy_eV_per_atom": -0.556, "structure_is_from": "the Materials Project"}, {"formula": "Sc5Sn3", "space_group": "P6_3/mcm", "share_of_atoms": 0.333, "formation_energy_eV_per_atom": -0.753, "structure_is_from": "the Materials Project"}, {"formula": "ScIn2", "space_group": "Cmmm", "share_of_atoms": 0.25, "formation_energy_eV_per_atom": -0.467, "structure_is_from": "the Materials Project"}], "energy_above_that_mixture_meV_per_atom": 62}, "notes_on_the_results": {"notes": ["The magnetic order is undecided, since the lowest states are too close to rank with confidence."]}, "run_times": {"relaxation_and_ground_state": ["The learned potential PET-MAD, first guess at the structure, which DFT may not use (16 atoms): 9 s on 4 vCPUs (Intel Xeon).", "r²SCAN single point, 2 runs (16 atoms): 42 s (36 k-points, spin-polarised) and 58 s (120 k-points, light settings) on 4 vCPUs (Intel Xeon).", "r²SCAN single point, 37 runs (spin-polarised): from 17 s to 68 s (both of those: 32 atoms, 60 k-points, light settings) on 16 vCPUs, summing to 25 min.", "r²SCAN relaxation, 6 runs (spin-polarised): from 30 s (16 atoms, 108 k-points, 5 steps) to 1.8 min (32 atoms, 128 k-points, 4 steps) on 16 vCPUs, summing to 7.4 min.", "r²SCAN single point, 2 runs (16 atoms, 120 k-points, spin-polarised, light settings): 50 to 68 s each on 16 vCPUs (Intel Xeon).", "r²SCAN single point with band energies (16 atoms, 256 k-points, bands at 137 k-points, spin-polarised): 82 s on 16 vCPUs (Intel Xeon).", "r²SCAN single point with density of states (16 atoms, 64 k-points, 512-point k-mesh for the density of states, spin-polarised): 40 s on 16 vCPUs (Intel Xeon).", "r²SCAN+SOC single point with density of states (16 atoms, 64 k-points, 512-point k-mesh for the density of states): 3.1 min on 16 vCPUs (Intel Xeon).", "Together these used 11 vCPU-hours."]}}